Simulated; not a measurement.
{"material": "Fd-3m ZrMo₂(111) on P-31c Ti₆O(0001)", "family": "joints between two conductors", "design": {"substrate": "Ti6O", "film": "ZrMo2", "fit": 1}, "method": "One abrupt interface between two stoichiometric slabs in vacuum, at 0 K, with the film strained to the substrate. Indices are on the axes of each space group's standard setting. Each crystal was relaxed beforehand in r²SCAN+rVV10 in VASP. The learned potential PET-MAD ranked its faces and endings, and with D3 chose the arrangement, and but for magnetic metals and some other magnets set the film's thinning and inner displacements and each slab's far face, which DFT holds as they are. r²SCAN+rVV10 in our DFT code (PAW, 480 eV, dipole correction) relaxed up to 6 Å on each side of the interface, and the same atoms of each slab alone, for up to three pairs of endings. The values are those of the pair with the highest work of separation less the cost of its two cuts, which is the potential's less what the bare slabs gain in DFT.", "check_against_measurements": {"summary": "The works were compared with published values for 30 pairs. The 6 pairs of solid elements, whose values rest on estimated surface energies, were 0.27 J/m² off (root mean square), but the 24 of a metal on a carbide, nitride or boride, mostly measured as liquid drops and then raised by 28% (the median by which the solid metals' calculated surface energies exceed their liquids' measured surface tensions), were 1.3 J/m² too high on average, and their differences hardly beat predicting none (1.15 against 1.26 J/m²). The work functions of 41 faces, nearly all of elements, were 0.31 eV off, and 0.11 eV too low on average. Works between other compounds, and the distance, are unchecked. About a fifth of the library was added after this comparison: most of its magnets, ordered alloys and semimetals, every crystal of over 24 atoms, and those with Pr, Nd or a noble gas.", "properties": {"work of separation": {"bar": "missed, with an error in a change of 1.18 J/m², against a bar of 0.45 and 1.44 for predicting no change", "least_change_taken_as_resolved": "1.45 J/m²"}, "contact potential": {"bar": "missed, with an error in a change of 0.41 eV, against a bar of 0.30 and 0.82 for predicting no change", "least_change_taken_as_resolved": "0.45 eV"}}}, "warnings": ["Nothing tests how far the two crystals would react in time, or whether this interface could be grown. Other faces, endings or oxygen contents can give very different values."], "substrate": {"formula": "Ti6O", "space_group": "P-31c", "lattice_lengths_A": [5.097, 5.097, 9.437], "face": "(0001)", "cells_in_the_ending": 1, "outer_planes_before_relaxing": "Ti₃, Ti₃ at 2.2 Å", "on_the_relaxed_bare_face": "each element's outermost atom lies at a depth of 0.0 Å for Ti and 3.4 Å for O", "bare_work_function_eV": 4.65}, "film": {"formula": "ZrMo2", "space_group": "Fd-3m", "lattice_lengths_A": [7.587, 7.587, 7.587], "face": "(111)", "cells_in_the_ending": 1, "outer_planes_before_relaxing": "Mo₃, Zr at 1.6 Å, Mo at 2.2 Å, Zr at 2.7 Å", "on_the_relaxed_bare_face": "each element's outermost atom lies at a depth of 0.0 Å for Mo and 1.7 Å for Zr", "note": "The lattice lengths are the unstrained crystal's, and the bare levels the strained film's.", "bare_work_function_eV": 4.94}, "fit": "1 cell of ZrMo₂(111) on 1 of Ti₆O(0001), with [1-10] along [11-20], in 22.5 Å² and 39 atoms; the film is strained by −5.0% and −5.0% in the plane and +4.3% along its normal", "values": {"work_of_separation_J_per_m2": 5.87, "shortest_distance_across_A": 2.79, "contact_potential_eV": 0.29}, "standard_errors": {}, "definitions": {"work_of_separation_J_per_m2": "The energy to part the interface into two relaxed slabs, with the film still strained.", "shortest_distance_across_A": "The shortest distance between an atom of the substrate and one of the film.", "contact_potential_eV": "The film's work function less the substrate's, on the bare faces that join."}, "search": ["the learned potential PET-MAD, with D3's dispersion, relaxed 72 placings of 6 pairs of endings, and has a work of separation of 6.15 J/m² for this one", "Ti₆O ends, before relaxing and in one cell of its face, in Ti₃, Ti₃ at 2.2 Å", "ZrMo₂ ends, before relaxing and in one cell of its face, in Mo₃, Zr at 1.6 Å, Mo at 2.2 Å, Zr at 2.7 Å"], "other_endings": ["in the same DFT with ZrMo₂ ending in Zr, Mo at 0.5 Å, Zr at 1.1 Å, Mo₃ at 2.7 Å, which ranks 1.40 J/m² behind: contact potential −0.88 eV and work of separation 4.49 J/m², with a bare work function of 3.77 eV for ZrMo₂ and Mo–Ti nearest across (its joined cell's furthest atom, of Ti, moved 0.32 Å)"], "bonding": "shortest distance across 2.79 Å (Mo–Ti, the film's atom first); contacts within 1.17 times their covalent radii and 0.7 Å of both atoms' shortest: Mo–Ti 53.3 per nm² at 2.79–3.04 Å, Zr–Ti 4.4 per nm² at 3.36 Å", "structure": {"cell_A": [[5.097, 0.0, 0.0], [-2.549, 4.414, 0.0], [0.0, 0.0, 40.32]], "symbols": "O Ti Ti Ti Ti Ti Ti O Ti Ti Ti Ti Ti Ti O Ti Ti Ti Ti Ti Ti Zr Mo Zr Mo Mo Mo Zr Mo Zr Mo Mo Mo Zr Mo Zr Mo Mo Mo", "substrate_atoms": 21, "positions_from_the_learned_potential_A": [[2.54, 1.47, 6.79], [3.36, 2.89, 7.8], [3.37, 0.05, 7.8], [0.9, 1.46, 7.8], [-0.84, 1.48, 10.03], [-0.84, 4.4, 10.03], [1.68, 2.94, 10.03], [-0.0, 2.94, 11.24], [0.83, 1.48, 12.48], [0.85, 4.4, 12.48], [-1.68, 2.95, 12.48], [1.71, 2.94, 14.74], [1.72, 0.01, 14.73], [4.22, 1.46, 14.74], [2.53, 1.48, 15.95], [-1.63, 2.88, 17.16], [3.44, 0.08, 17.16], [0.83, 1.45, 17.17], [-0.81, 1.48, 20.05], [-0.81, 4.41, 19.36], [1.74, 2.95, 19.3], [-0.82, 1.49, 33.53], [1.73, 0.01, 33.03], [1.73, 2.96, 32.46], [3.0, 0.75, 30.78], [-0.82, 2.95, 30.78], [0.45, 0.75, 30.78], [1.72, 2.96, 29.08], [-0.82, 1.48, 28.5], [1.72, 0.01, 27.94], [0.45, 2.22, 26.24], [4.27, 0.01, 26.24], [3.0, 2.22, 26.24], [1.73, 0.01, 24.54], [1.73, 2.96, 23.97], [-0.82, 1.48, 23.41], [-2.08, 3.7, 21.7], [1.74, 1.47, 21.7], [0.45, 3.69, 21.7]], "relaxed_positions_A": [[2.54, 1.47, 6.79], [3.36, 2.89, 7.8], [3.37, 0.05, 7.8], [0.9, 1.46, 7.8], [-0.84, 1.48, 10.03], [-0.84, 4.4, 10.03], [1.68, 2.94, 10.03], [-0.0, 2.94, 11.24], [0.83, 1.48, 12.48], [0.85, 4.4, 12.48], [-1.68, 2.95, 12.48], [1.71, 2.93, 14.71], [1.7, 0.02, 14.71], [4.22, 1.47, 14.73], [2.51, 1.48, 15.94], [-1.64, 2.86, 17.19], [3.44, 0.08, 17.19], [0.82, 1.44, 17.17], [-0.81, 1.47, 20.05], [-0.82, 4.42, 19.33], [1.74, 2.93, 19.29], [-0.8, 1.48, 33.62], [1.75, -0.0, 33.13], [1.75, 2.95, 32.56], [3.02, 0.74, 30.88], [-0.8, 2.94, 30.87], [0.47, 0.74, 30.87], [1.74, 2.94, 29.17], [-0.8, 1.47, 28.6], [1.74, 0.0, 28.04], [0.46, 2.21, 26.31], [4.28, 0.0, 26.31], [3.01, 2.21, 26.31], [1.74, 0.01, 24.57], [1.74, 2.95, 24.02], [-0.81, 1.47, 23.41], [-2.07, 3.69, 21.71], [1.74, 1.47, 21.71], [0.46, 3.68, 21.71]], "largest_force_eV_per_A": 0.008}, "run_times": ["structure search with the learned potential PET-MAD and D3 (39 atoms): 204 s on 16 vCPUs (AMD EPYC).", "r²SCAN+rVV10 relaxation of a slab in our DFT code, 5 runs (18 to 39 atoms): 39 to 93 s each on 16 vCPUs (AMD EPYC, Intel Xeon).", "r²SCAN+rVV10 single point of a slab in our DFT code, 5 runs (18 to 39 atoms): 19 to 105 s each on 16 vCPUs (AMD EPYC)."]}